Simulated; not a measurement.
{"formula": "Li4Ba2TlBi3", "space_group": "P-4m2", "property": "magnetic ground state among collinear orders", "method": {"name": "r²SCAN+rVV10", "program": "dft", "known_error": "On metals with no moment on V to Ni or in an f shell in our tests, it told rightly whether a magnet has a net moment or is an antiferromagnet in 4 of 7, gave moments to 7 of 18 that have no magnetic order, and made weak magnets' moments several times too large. Its competing phases and elements may have used any of our builds. Put on one zero, their energies agreed within 0.13 meV per atom in nine of ten, but about one magnetic run in fifty ended in another state."}, "notes": ["The moments are spins alone, and a site's is that within a sphere whose radius is about 0.4 of its atom's shortest bond.", "A label such as Bi1 counts that element's sites, in the structure's order.", "The values with spin–orbit coupling rest on a further run, with no atom moved and the spins started along c. All the others leave it out.", "The polarisation is averaged over about 0.1 eV."], "caution": "Some of these results are doubtful; see the notes after them.", "values": {"magnetic_order": "ferromagnetic", "kind_of_order_is_decided_in_this_method": false, "net_moment_μB_per_formula_unit": 0.7, "magnetisation_T": 0.029, "site_moments_μB": {"Ba": 0.03, "Tl": 0.09, "Bi1": 0.03}, "spin_polarisation_at_fermi_level_percent": 5, "with_spin_orbit": {"net_spin_moment_μB_per_formula_unit": 0.63}, "without_it_on_the_same_k_points": {"net_spin_moment_μB_per_formula_unit": 0.46}, "list_of_orders": [{"order": "parallel spins", "energy_meV_per_magnetic_atom": 0}, {"order": "no moments", "energy_meV_per_magnetic_atom": 25}]}, "structure": {"cell": {"a": 4.901, "c": 11.609}, "sites": [["Li", "1a", 0, 0, 0], ["Li", "1b", 0.5, 0.5, 0], ["Li", "2g", 0, 0.5, 0.3682], ["Ba", "2g", 0, 0.5, 0.7648], ["Tl", "1c", 0.5, 0.5, 0.5], ["Bi", "1d", 0, 0, 0.5], ["Bi", "2g", 0, 0.5, 0.132]], "relaxed_in": "r²SCAN+rVV10", "starting_structure": "a calculated one from the Alexandria database"}, "ground_state": {"method": "r²SCAN+rVV10", "program": "dft", "energy_above_hull_meV_per_atom": 49}, "notes_on_the_results": {"notes": ["By their coarse meshes of k-points, the list's energies can be several meV off.", "The magnetic order is undecided, since no order with opposed spins was tried. The values are for parallel spins. DFT often gives a metal weak moments that the real one lacks, so this one's may not be real.", "This is the lowest state found from two collinear starts. The list's distances and energies, per Tl, are from rougher runs with fewer k-points, on the structure relaxed from parallel spins. With the full k-points, and relaxed only where that promised a gain, the best other state lies 32 meV per Tl higher. Most of the moment lies outside the spheres of the atoms that count as magnetic, so these energies aren't couplings between those atoms' spins.", "Its states at the Fermi level have no value with spin–orbit coupling, since the ground state and the further runs with it and without it don't all have the same net moment, which may or may not be the coupling's doing."]}}